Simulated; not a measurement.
{"formula": "Rh2GaSn", "space_group": "P4/mmm", "property": "plasma frequency and Fermi velocity", "method": {"name": "r²SCAN", "program": "The DFT code and BoltzTraP2 26.3.1", "known_error": "In our tests on 28 metals, its plasma frequencies missed the measured ones by 13% in the median and were mostly too high, most of all in the magnets Fe and FeSn, at 1.7 and 2.6 times the measured."}, "notes": ["BoltzTraP2 interpolated the bands from 312 irreducible k-points. The sums over the Fermi surface are at 300 K, without spin–orbit coupling. The plasma frequency is Drude's, unscreened. All electrons are taken to have one mean free path λ, which isn't calculated. Correlations that make electrons heavier are left out."], "structure": {"cell": {"a": 3.007, "c": 6.75}, "sites": [["Rh", "2g", 0, 0, 0.2267], ["Ga", "1c", 0.5, 0.5, 0], ["Sn", "1d", 0.5, 0.5, 0.5]], "relaxed_in": "r²SCAN", "starting_structure": "a calculated one from the Alexandria database"}, "values": {"plasma_frequency_eV": 4.59, "rms_fermi_velocity_1e5_m_per_s": 6.01, "resistivity_times_mean_free_path_1e-16_ohm_m2": 15.8, "lowest_plasma_frequency_eV": 3.8, "highest_plasma_frequency_eV": 5.85, "resistivity_times_mean_free_path_along_best_axis_1e-16_ohm_m2": 10.2, "resistivity_times_mean_free_path_along_worst_axis_1e-16_ohm_m2": 21.9}, "ground_state": {"method": "r²SCAN", "program": "dft", "energy_above_hull_meV_per_atom": 117, "magnetic_order": "none"}, "notes_on_the_results": {"notes": ["The plasma frequency is 3.80 eV in the ab plane and 5.85 along c, with a root mean square of 4.59. On their own k-mesh, these sums have 0.34 states per eV and atom at the Fermi level.", "The resistivity times λ is 21.9 × 10⁻¹⁶ Ω m² in the ab plane and 10.2 along c, with a harmonic mean of 15.8."]}, "run_times": {"this_property": ["r²SCAN single point with band energies, 3 runs (4 atoms, 648 k-points): from 7 s (bands at 320 k-points) to 21 s (bands at 312 k-points) on 4 vCPUs, summing to 46 s.", "BoltzTraP2, band interpolation and Boltzmann transport, 2 runs (4 atoms): 12 s (6 bands, 126 irreducible k-points) and 12 s (5 bands, 312 irreducible k-points) on 4 vCPUs (AMD EPYC).", "Together these used 4.7 vCPU-minutes."]}}